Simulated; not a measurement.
{"formula": "La3Ga4Al7", "space_group": "C2/m", "property": "vacancy", "of": {"defect": "Ga vacancy", "site": ["Ga", "4i", 0.1341, 0, 0.8595], "ends_as": "Al on Ga's site beside a vacancy of Al", "charge": 0}, "method": {"name": "r²SCAN supercell, relaxed in a fixed cell", "program": "dft", "known_error": "In 25 pure metals the vacancy's energy was 0.3 eV from the measured one on average and up to 1.1 eV off; no alloy or metallic compound was checked, and of magnetic compounds only two oxides, whose O vacancies were 0.3 and 0.9 eV too high."}, "notes": ["It is in a supercell of 56 atoms that repeats every 10.5 Å.", "Its cell was run without spin, so no moment was looked for.", "In the compound the chemical potential of Ga is at most its element's, and wherever it is lower, the vacancy costs less by as much.", "An element's sites are numbered in the order in which the structure lists them."], "values": {"formation_energy_with_its_atom_put_in_its_element_eV": 0.9, "the_same_with_no_atom_moved_eV": 1.46, "element_as": "α-Ga (space group Cmce)", "change_of_net_moment_muB": null}, "structure": {"cell": {"a": 16.401, "b": 4.367, "c": 10.017, "beta": 126.72}, "sites": [["La", "2a", 0, 0, 0], ["La", "4i", 0.3175, 0, 0.3141], ["Ga", "4i", 0.1341, 0, 0.8595], ["Ga", "4i", 0.3355, 0, 0.7118], ["Al", "2c", 0, 0, 0.5], ["Al", "4i", 0.146, 0, 0.4164], ["Al", "4i", 0.3326, 0, 0.9727], ["Al", "4i", 0.4949, 0, 0.7124]], "relaxed_in": "r²SCAN", "starting_structure": "a calculated one from the Alexandria database"}, "ground_state": {"method": "r²SCAN", "program": "dft", "energy_above_hull_meV_per_atom": 33, "magnetic_order": "none"}, "notes_on_the_results": {"notes": ["Of the sites that DFT relaxed, the cheapest is Ga1.", "Relaxing moves the nearest atoms: 6 Al by between 2.51 Å inwards and 0.01 Å outwards. One Al atom moves into the empty site and leaves its own, so the defect is an antisite beside a vacancy of Al. The distances that shorten by 0.4 Å or more, to under 3.6 Å, are 1 Al–La from 3.57 to 3.16 Å, 1 Al–La from 5.64 to 3.27 Å, 1 Al–Al from 4.37 to 2.62 Å, 1 Al–Al from 3.77 to 2.77 Å, 1 Al–Al from 5.13 to 2.87 Å, 1 Al–Al from 4.78 to 2.88 Å and 1 more, which may include new bonds.", "A learned potential (PET-OMat) gave DFT its first guesses. It also pushed the atoms around this vacancy to look for other minima, and the lowest that it reached in that way led DFT to the form that counts. Such a search can miss a still lower one. Also relaxed: Ga1 from its first guess, 0.40 eV higher (its largest move is Al's 0.23 Å); Ga2, 0.54 eV higher (its largest move is Al's 0.25 Å). That comparison is only on the relaxation's coarser k-points."]}, "run_times": {"this_property": ["The learned potential PET-OMat, relaxations of a supercell with a vacancy (55 atoms, 2 defect positions): 29 s on 16 vCPUs (Intel Xeon).", "r²SCAN relaxation in a fixed cell, 4 runs (18 k-points): from 32 s (55 atoms, 5 steps) to 51 s (56 atoms, 4 steps) on 16 vCPUs, summing to 2.8 min.", "r²SCAN single point, 4 runs: from 17 s (55 atoms, 18 k-points) to 2.7 min (55 atoms, 144 k-points) on 16 vCPUs, summing to 4.7 min.", "r²SCAN single point (14 atoms, 72 k-points): 25 s on 4 vCPUs (Intel Xeon).", "Together these used 2.2 vCPU-hours.", "Its runs, timed or not, include those on the perfect crystal, but not any shared ones behind its element's energy."]}}